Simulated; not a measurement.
{"formula": "Ni9CuSn2", "space_group": "P4/mmm", "property": "magnetic moments under pressure", "method": {"name": "r²SCAN, from cells of slightly less and more volume with the shape and atoms relaxed, at 0 K", "program": "dft", "known_error": "In our tests of r²SCAN on three strongly magnetic metals, the net moment's fall with pressure was within 12% of the measured one in two of them, but three times too small in YFe₂, and in 29 crystals whose d ln m/d ln V was 1 or more, another meta-GGA found no magnetic order in half, and typically differed by a factor of two in the rest."}, "notes": ["The values leave out spin–orbit coupling.", "The remaining notes are on the crystal's structure and ground state.", "r²SCAN can give a metal moments that are too large, or that the real one lacks, and can choose the wrong order."], "caution": "The crystal's structure or ground state is in some doubt; see the notes after the results.", "structure": {"cell": {"a": 3.654, "c": 10.75}, "sites": [["Ni", "1a", 0, 0, 0], ["Ni", "2e", 0, 0.5, 0.5], ["Ni", "2g", 0, 0, 0.3289], ["Ni", "4i", 0, 0.5, 0.1528], ["Cu", "1c", 0.5, 0.5, 0], ["Sn", "2h", 0.5, 0.5, 0.3248]], "relaxed_in": "r²SCAN", "starting_structure": "a calculated one from the Alexandria database"}, "values": {"log_moment_slope_with_log_volume": 1.52, "hydrostatic_bulk_modulus_GPa": 190}, "ground_state": {"method": "r²SCAN", "program": "dft", "energy_above_hull_meV_per_atom": 45, "magnetic_order": "ferromagnetic", "kind_of_order_is_decided_in_this_method": false}, "notes_on_the_results": {"notes": ["With 2% less and more volume (steps of 0.02 in ln V), and the shape and atoms relaxed, in the same magnetic order, the pressure changes by +3.98 and −3.60 GPa, which is a bulk modulus of 190 GPa. Each 1% of volume changes a by 0.33% and c by 0.34%.", "The integral of the spin density's size, which is 0.31 μB per atom, changes by −3.03% when squeezed and by +3.05% when stretched, so d ln m/d ln V is 1.52. The net moment changes by −0.068 and +0.066 μB per formula unit.", "The remaining notes are on the crystal's structure and ground state.", "The magnetic order is undecided, since the lowest states are too close to rank with confidence."]}, "run_times": {"this_property": ["r²SCAN relaxation in a fixed cell, 7 runs (12 atoms, 588 k-points, spin-polarised): from 10 s (1 step) to 65 s (4 steps) on 16 vCPUs, summing to 4.2 min."]}}